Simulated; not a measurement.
{"formula": "LiCdMoF6", "space_group": "P-31c", "property": "band gap", "method": {"name": "HSE06, without phonons or spin–orbit coupling", "program": "dft", "known_error": "In our one test on a magnet of a 4d or 5d metal HSE06's gap was about 2 eV wider than the measured one, and in 44 magnetic insulators of 3d metals it missed by 0.7 eV on average."}, "notes": ["Excitations within a partly filled d shell can absorb light far below this gap.", "An atomic sphere holds only a third to three quarters of a 4d or 5d ion's spin.", "The remaining notes are on the crystal's structure and ground state.", "The gap in r²SCAN+U may be too narrow, but a U on Mo or W can also open a gap in a crystal that is really a metal.", "r²SCAN+U can choose the wrong magnetic order, or give one to a crystal that really has none."], "caution": "The crystal's structure or ground state is in some doubt; see the notes after the results.", "values": {"band_gap_eV": 3.4, "gap_type": "direct", "valence_top_at": "Γ", "conduction_bottom_at": "Γ", "least_direct_gap_eV": 3.4, "sizes_of_the_largest_moments_within_atomic_spheres_μB": {"Mo": 1.76}}, "structure": {"cell": {"a": 5.286, "c": 9.533}, "sites": [["Li", "2c", "1/3", "2/3", 0.25], ["Cd", "2b", 0, 0, 0], ["Mo", "2d", "2/3", "1/3", 0.25], ["F", "12i", 0.0063, 0.3492, 0.1356]], "relaxed_in": "r²SCAN+U (U = 2.7 eV on Mo)", "starting_structure": "a calculated one from the Alexandria database"}, "ground_state": {"method": "r²SCAN+U", "program": "dft", "energy_above_hull_meV_per_atom": 3, "band_gap_eV": 3.24, "magnetic_order": "ferromagnetic", "kind_of_order_is_decided_in_this_method": false}, "notes_on_the_results": {"notes": ["Both edges belong to the majority spin.", "The remaining notes are on the crystal's structure and ground state.", "The magnetic order is undecided, since the lowest states are too close to rank with confidence.", "The gap depends on the order: in r²SCAN+U and on the same k-points, another state, with opposed spins and no net moment, has a gap that is 0.19 eV wider."]}, "run_times": {"this_property": ["HSE06 single point, 2 runs (18 atoms, 32 k-points, spin-polarised): 17 to 21 s each on 16 vCPUs (AMD EPYC).", "PBEsol+U single point (18 atoms, 12 k-points, spin-polarised): 14 s on 4 vCPUs (Intel Xeon).", "Together these used 11 vCPU-minutes."]}}